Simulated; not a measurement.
{"reaction": "TaCl4(NHEt) → TaHCl4 + HN=CHMe", "what": "β-Hydride elimination from NHEt in tetrachloro(ethylamido)tantalum, in the gas", "ligands": {"NHEt": "ethylamido"}, "about": "Each species is calculated as one uncharged molecule in vacuum, in its lowest form found, whatever its form in a real solid, liquid or vapour. Molecules are chosen to fill series, and some have never been made.", "series": ["β-Hydride elimination from X in TaCl4X, in the gas"], "method": {"program": "The DFT code, in Gaussian basis sets, with all electrons and scalar relativity (X2C).", "structures": "Shapes, conformers and spins were searched with the learned potential OrbMol-v2. The lowest few of each spin were then relaxed in PBE0-D3(BJ), which also gave the harmonic vibrations. That used x2c-TZVPPall on C and H, and the energies' basis on other atoms.", "energies": "Single points on those structures, each with a search for lower electronic states, in x2c-TZVPPall (quadruple zeta from K on) with added diffuse functions, and with no counterpoise correction. Open shells are unrestricted, and so is a singlet where that lowers it. Each species has the spin that is lowest in ωB97M-V, which is the main method. ωB97M(2) is a double hybrid.", "CCSD(T)": "On restricted Hartree–Fock orbitals, in x2c-TZVPPall, plus MP2's change on going to x2c-QZVPPall with added diffuse functions. Hf to Hg instead have cc-pwCVTZ-PP and cc-pwCVQZ-PP, with core potentials. The valence is correlated, with any shells just under it, and the rest is frozen. It isn't extrapolated to a complete basis.", "thermal_terms": "An ideal gas at 1 bar, of rigid rotors with PBE0-D3(BJ)'s unscaled harmonic vibrations. The entropy of modes under about 100 cm⁻¹ is damped by Grimme's formula. Only one conformer counts, so entropies and free energies of floppy molecules are rough. All the methods share these terms, and the spin–orbit shift.", "charges_and_bond_orders": "Intrinsic charges and spin populations come from the DFT code's own form of intrinsic atomic orbitals, and bond orders are Wiberg–Mayer indices in similar orbitals.", "spin_orbit_coupling": "Its shift is that of self-consistent two-component PBE0, in a triple-zeta basis with spin–orbit core potentials on heavy atoms. A light degenerate radical has its first-order lowering instead, and a free F, Cl or Br atom has its hydride's shift plus that lowering (an atom's from the DFT code's built-in PBE atom)."}, "check_against_measurements": "This kind of step is unchecked, as the check had no such case. On 16 measured enthalpies of reductive elimination (of H2, CH4, SiH4 or a halogen, mostly from groups 13 and 14), ωB97M-V is off by a mean of 11 kJ/mol (3.7%), and passes the marks that were set beforehand.", "check_of_the_search": "Of 139 random reactions that were searched again, with 2.5 times the effort and other random starts, 0 of 263 species and 2 of 32 saddles came out over 4 kJ/mol lower. The largest fall in a barrier was 41 kJ/mol (13%). The reaction enthalpies moved by a mean of 0.1 kJ/mol (0.04%). That leaves out 1 whose repeat hadn't ended.", "products_less_reactants": {"enthalpy_at_298_K_kJ_per_mol": {"ωB97M-V": 199.7, "PBE0-D3(BJ)": 209.0, "r²SCAN-D4": 205.1, "ωB97M(2)": 208.5, "CCSD(T)": 206.5}, "agreement": "The 5 values agree on its sign. They span 9 kJ/mol, or 5% of ωB97M-V's.", "its_parts_kJ_per_mol": {"ωB97M-V electronic energy": 216.8, "spin–orbit shift": -0.5, "PBE0-D3(BJ) zero-point energy": -17.3, "heating to 298 K": 0.7}, "PBE0-D3(BJ)_entropy_at_298_K_J_per_mol_K": 169, "ωB97M-V_Gibbs_energy_at_1_bar_kJ_per_mol": {"298 K": 149, "500 K": 114, "700 K": 78}, "D3(BJ)_dispersion's_part_of_PBE0's_value_kJ_per_mol": 15.9}, "barrier": {"path": "One step, in the reactant's spin, in which a hydrogen moves from the ligand's β carbon to the centre, through a four-membered ring. No other mechanism was searched, and one may be faster.", "search": "It's the lowest found in 16 tries with the learned potential OrbMol-v2, refined in PBE0-D3(BJ). Only the potential's own saddle, which lies close by, was followed downhill to both sides.", "check_against_measurements": "This reaction counts as unchecked, as the check had too few cases like it. A check on 9 measured activation energies (of β-hydride elimination from alkyls of B, Al and Ga, and of the decay of SiH4, Si2H6 and GeH4) missed its marks, as only 5 gave a saddle in PBE0. With ωB97M-V added for such saddles, 9 of the same cases give one, and ωB97M-V is off by a mean of 10 kJ/mol (6.3%), and most on Si2H6, whose saddle lies under its products. Its changes between like molecules are 83% off, and too few are clear for a verdict.", "notes": ["In enthalpy the saddle lies below the separate products, so parting those takes more than this barrier."], "from_the_separate_reactants_to_the_saddle_without_tunnelling": {"enthalpy_at_298_K_kJ_per_mol": {"ωB97M-V": 152.5, "PBE0-D3(BJ)": 158.1, "r²SCAN-D4": 152.6, "ωB97M(2)": 156.3, "CCSD(T)": 159.3}, "agreement": "The 5 values agree on its sign. They span 7 kJ/mol, or 4% of ωB97M-V's.", "its_parts_kJ_per_mol": {"ωB97M-V electronic energy": 166.2, "spin–orbit shift": 0.3, "PBE0-D3(BJ) zero-point energy": -12.7, "heating to 298 K": -1.3}, "PBE0-D3(BJ)_entropy_at_298_K_J_per_mol_K": -8, "ωB97M-V_Gibbs_energy_at_1_bar_kJ_per_mol": {"298 K": 155, "500 K": 156, "700 K": 157}, "D3(BJ)_dispersion's_part_of_PBE0's_value_kJ_per_mol": -3.1}, "saddle_in_PBE0-D3(BJ)": {"imaginary_wavenumber_cm⁻¹": 230, "breaking": [{"bond": "C–H", "length_Å": 1.905, "order": 0.17}, {"bond": "Ta–N", "length_Å": 2.226, "order": 0.47}], "forming": [{"bond": "Ta–H", "length_Å": 1.808, "order": 0.59}], "moving_hydrogen's_intrinsic_charge_e": -0.2, "centre's_intrinsic_charge_e": 1.28, "atoms_Å": "Ta 0.000 0.000 0.000; Cl 0.071 1.183 -1.979; Cl 0.602 1.820 1.232; Cl 0.628 -1.476 1.702; Cl -2.273 -0.268 0.326; C 1.836 -3.104 -1.333; C 0.968 -1.942 -1.640; N -0.273 -1.813 -1.262; H 1.527 -3.606 -0.417; H 2.878 -2.798 -1.253; H 1.764 -3.807 -2.169; H 1.312 -1.251 -2.405; H 1.639 -0.538 -0.540; H -0.581 -2.575 -0.662"}}, "rates": {"method": "Transition-state theory for this one path, with no tunnelling or recrossing. It's capped where the step or its reverse would outrun the collisions of hard spheres 5 Å across. It's the forward rate alone, in the high-pressure limit, so a small molecule at a reactor's pressure can be far slower, and a surface far faster. The rates aren't checked against measurements, and an error of 10 kJ/mol changes one 8-fold at 300 °C. The methods share their entropies, whose error can be tenfold too, and isn't in the spread.", "200 °C": {"log10_of_the_rate_per_s": {"ωB97M-V": -4.2, "PBE0-D3(BJ)": -4.8, "r²SCAN-D4": -4.2, "ωB97M(2)": -4.6, "CCSD(T)": -5.0}, "spread_across_methods_in_powers_of_ten": 0.8, "in_ωB97M-V": {"set_by": "the saddle", "ΔH_kJ_per_mol": 152, "log10_of_the_prefactor_of_exp(−ΔH/RT)_per_s": 12.5}}, "300 °C": {"log10_of_the_rate_per_s": {"ωB97M-V": -1.2, "PBE0-D3(BJ)": -1.7, "r²SCAN-D4": -1.2, "ωB97M(2)": -1.5, "CCSD(T)": -1.8}, "spread_across_methods_in_powers_of_ten": 0.6, "in_ωB97M-V": {"set_by": "the saddle", "ΔH_kJ_per_mol": 151, "log10_of_the_prefactor_of_exp(−ΔH/RT)_per_s": 12.6}}, "400 °C": {"log10_of_the_rate_per_s": {"ωB97M-V": 1.0, "PBE0-D3(BJ)": 0.5, "r²SCAN-D4": 1.0, "ωB97M(2)": 0.7, "CCSD(T)": 0.4}, "spread_across_methods_in_powers_of_ten": 0.5, "in_ωB97M-V": {"set_by": "the saddle", "ΔH_kJ_per_mol": 151, "log10_of_the_prefactor_of_exp(−ΔH/RT)_per_s": 12.7}}}, "species": [{"species": "TaCl4(NHEt)", "name": "tetrachloro(ethylamido)tantalum", "formula": "C2H6Cl4NTa", "spin": "singlet", "starts_relaxed": {"by the learned potential": 32, "by DFT, until clearly higher": 2}, "in_PBE0-D3(BJ)": {"bonds_to_the_centre": [{"ligand": "Cl", "count": 2, "distances_Å": {"Ta–Cl": 2.292}, "bond_order": 0.96, "relaxed_force_constant_N_per_m": 235, "ligand's_intrinsic_charge_e": -0.31}, {"ligand": "Cl", "count": 1, "distances_Å": {"Ta–Cl": 2.317}, "bond_order": 0.94, "relaxed_force_constant_N_per_m": 217, "ligand's_intrinsic_charge_e": -0.31}, {"ligand": "Cl", "count": 1, "distances_Å": {"Ta–Cl": 2.33}, "bond_order": 0.91, "relaxed_force_constant_N_per_m": 207, "ligand's_intrinsic_charge_e": -0.34}, {"ligand": "NHEt", "count": 1, "distances_Å": {"Ta–N": 1.929}, "bond_order": 1.19, "relaxed_force_constant_N_per_m": 389, "ligand's_intrinsic_charge_e": -0.11}], "angles_degrees": {"Cl–Ta–Cl": [91, 125, 176], "Cl–Ta–N": [88, 117]}, "centre's_charge_e": {"intrinsic": 1.39, "Bader": 2.64}, "dipole_moment_D": 3.34, "highest_filled_level_eV": -8.21, "orbital_gap_eV": 4.99, "zero_point_energy_kJ_per_mol": 231.4, "entropy_at_298_K_J_per_mol_K": 474, "strongest_harmonic_infrared_bands_[cm⁻¹,km/mol]": [[361, 168], [392, 129], [540, 67], [1139, 149], [1385, 52]], "atoms_Å": "Ta 0.000 0.000 0.000; Cl -0.626 2.084 -0.721; Cl 2.221 0.656 0.096; Cl 0.082 -0.683 2.187; Cl -2.191 -0.772 -0.186; C 2.401 -2.854 -1.275; C 1.730 -1.707 -2.005; N 0.494 -1.285 -1.352; H 2.676 -2.552 -0.264; H 3.307 -3.159 -1.802; H 1.739 -3.720 -1.206; H 1.486 -1.996 -3.031; H 2.400 -0.851 -2.061; H -0.284 -1.868 -1.632"}}, {"species": "TaHCl4", "name": "tetrachlorohydridotantalum", "formula": "HCl4Ta", "spin": "singlet", "starts_relaxed": {"by the learned potential": 16, "by DFT, until clearly higher": 3}, "in_PBE0-D3(BJ)": {"bonds_to_the_centre": [{"ligand": "H", "count": 1, "distances_Å": {"Ta–H": 1.722}, "bond_order": 0.84, "relaxed_force_constant_N_per_m": 228, "ligand's_intrinsic_charge_e": -0.16}, {"ligand": "Cl", "count": 2, "distances_Å": {"Ta–Cl": 2.29}, "bond_order": 1.01, "relaxed_force_constant_N_per_m": 252, "ligand's_intrinsic_charge_e": -0.28}, {"ligand": "Cl", "count": 2, "distances_Å": {"Ta–Cl": 2.26}, "bond_order": 1.07, "relaxed_force_constant_N_per_m": 268, "ligand's_intrinsic_charge_e": -0.25}], "angles_degrees": {"Cl–Ta–Cl": [96, 122, 157], "Cl–Ta–H": [78, 119]}, "centre's_charge_e": {"intrinsic": 1.21, "Bader": 2.47}, "dipole_moment_D": 0.45, "highest_filled_level_eV": -8.66, "orbital_gap_eV": 5.42, "zero_point_energy_kJ_per_mol": 33.9, "entropy_at_298_K_J_per_mol_K": 381, "strongest_harmonic_infrared_bands_[cm⁻¹,km/mol]": [[368, 20], [383, 256], [409, 11], [906, 17], [1986, 88]], "atoms_Å": "Ta 0.000 0.000 0.000; H 0.245 1.136 -1.271; Cl 2.252 -0.191 -0.365; Cl -2.119 0.804 -0.321; Cl -0.493 -2.144 -0.519; Cl 0.180 0.693 2.144"}}, {"species": "HN=CHMe", "name": "ethanimine", "formula": "C2H5N", "smiles": "CC=N", "spin": "singlet"}], "run_times": ["search over shapes, conformers and spins, with the learned potential OrbMol-v2, 3 runs (6 to 14 atoms): 20 to 84 s each on 4 vCPUs (AMD EPYC, Intel Xeon).", "PBE0-D3(BJ) relaxations and vibrations, in the DFT code (14 atoms): 568 s on 8 vCPUs (AMD EPYC).", "single points in four functionals, with PBE0's charges and bond orders, in the DFT code, 2 runs (14 atoms): 149 to 223 s each on 8 vCPUs (AMD EPYC).", "PBE0-D3(BJ) relaxations and vibrations, in the DFT code, 2 runs (6 to 8 atoms): 80 to 422 s each on 4 vCPUs (AMD EPYC).", "single points in four functionals, with PBE0's charges and bond orders, in the DFT code, 2 runs (6 to 8 atoms): 29 to 115 s each on 4 vCPUs (AMD EPYC).", "PBE0 single points without and with spin–orbit coupling, in the DFT code, 2 runs (14 atoms): 24 to 27 s each on 8 vCPUs (AMD EPYC, Intel Xeon).", "CCSD(T) in a triple-zeta basis, and MP2 in a quadruple-zeta one, in the DFT code, 2 runs (14 atoms): 268 to 345 s each on 32 vCPUs (AMD EPYC).", "PBE0 single points without and with spin–orbit coupling, in the DFT code, 2 runs (6 to 8 atoms): 8 to 10 s each on 4 vCPUs (AMD EPYC).", "CCSD(T) in a triple-zeta basis, and MP2 in a quadruple-zeta one, in the DFT code (6 atoms): 32 s on 16 vCPUs (AMD EPYC).", "CCSD(T) in a triple-zeta basis, and MP2 in a quadruple-zeta one, in the DFT code (8 atoms): 14 s on 8 vCPUs (AMD EPYC).", "search for the saddle point, with the learned potential OrbMol-v2 (14 atoms): 159 s on 4 vCPUs (AMD EPYC).", "PBE0-D3(BJ) saddle search and vibrations, in the DFT code (14 atoms): 272 s on 8 vCPUs (AMD EPYC)."]}